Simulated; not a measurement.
{"series": "H going under θ-CuAl₂(001)", "what_changes": "the coverage", "about": "These values are gathered from the members' own records, and the series may have further members that aren't given here. A pair of members is compared in the methods that have both. The methods disagree on it if two put it in opposite orders, each by more than any stated margin, and it's otherwise too close to tell if one is within that margin. Signs are counted likewise. A percentage is null where the mean size is within the margin. Agreement between methods doesn't show that they're right.", "quantities": [{"quantity": "the shallow state's energy over that on the face, in eV", "methods_and_checks": ["Plane-wave PAW DFT in VASP 6.6.1, with its usual datasets at 450 eV. rev-vdW-DF2 made the structures, from the proposals of the learned potential PET-MAD. RPBE, BEEF-vdW and r²SCAN+rVV10 are single points on those, with all lengths scaled to each one's own lattice. The face is an ideal one, in a small cell with no other defect, and energies are electronic unless they say otherwise. The shallow zone is the first 2 to 3 Å under the face, and the deep one the next as many. The values are for one atom going under, while any others stay on the face. Our check against measurements, mostly quoted ones, had only lone atoms in pure metals, with no halogen and only two on a lattice site. It added the interstitials' zero-point energies. For the deepest H's energy against the enthalpy of solution in the bulk, in 14 cases (H), rev-vdW-DF2 was off by a mean 0.11 eV (24% of their mean size), and by 21% in the changes between them, which met our mark. The first figure is 42% in RPBE, 52% in BEEF-vdW and 23% in r²SCAN+rVV10. For the face's state against the deepest, beside the enthalpy of segregation, in 15 cases (C, S, Si and H), rev-vdW-DF2 was off by a mean 0.29 eV (23% of their mean size), and by 56% in the changes between them, which missed our mark. The first figure is 25% in RPBE, 25% in BEEF-vdW and 30% in r²SCAN+rVV10. Those on a lattice site were off by 0.70 eV (50%) and 0.75 eV (79%), against measurements that we had marked beforehand as weak. For the barriers against measured ones, most of which are of diffusion in the bulk and were set beside the inner hop's, in 15 cases (C, H, N and O), rev-vdW-DF2 was off by a mean 0.24 eV (18% of their mean size), and by 34% in the changes between them, which missed our mark. The first figure is 17% in RPBE, 19% in BEEF-vdW and 19% in r²SCAN+rVV10."], "members": [{"member": "1.4 on each nm²", "rev-vdW-DF2": 0.46, "RPBE": 0.56, "BEEF-vdW": 0.61, "r²SCAN+rVV10": 0.49}, {"member": "9.6 on each nm²", "note": "The top before the deep state has a minimum on its outer side that lies 0.12 eV under that side's state, so the barrier from there is that much higher. The top before the deep state has a minimum on its inner side that lies 0.13 eV under that side's state, so the barrier from there is that much higher.", "rev-vdW-DF2": 0.27, "RPBE": 0.32, "BEEF-vdW": 0.36, "r²SCAN+rVV10": 0.23}], "agreement": {"margin": 0.05, "all methods": {"on_each_member's_sign": {"agree": 2, "disagree": 0}, "on_each_pair's_order": {"agree": 1, "disagree": 0}}, "RPBE against rev-vdW-DF2": {"on_each_member's_sign": {"agree": 2, "disagree": 0}, "on_each_pair's_order": {"agree": 1, "disagree": 0}, "mean_difference": 0.075, "mean_absolute_difference_as_percent_of_the_mean_size": 20.5, "mean_absolute_difference_in_changes_between_members_as_percent_of_their_mean_size": 26.3}, "BEEF-vdW against rev-vdW-DF2": {"on_each_member's_sign": {"agree": 2, "disagree": 0}, "on_each_pair's_order": {"agree": 1, "disagree": 0}, "mean_difference": 0.12, "mean_absolute_difference_as_percent_of_the_mean_size": 32.9, "mean_absolute_difference_in_changes_between_members_as_percent_of_their_mean_size": 31.6}, "r²SCAN+rVV10 against rev-vdW-DF2": {"on_each_member's_sign": {"agree": 2, "disagree": 0}, "on_each_pair's_order": {"agree": 1, "disagree": 0}, "mean_difference": -0.005, "mean_absolute_difference_as_percent_of_the_mean_size": 9.6, "mean_absolute_difference_in_changes_between_members_as_percent_of_their_mean_size": 36.8}}}, {"quantity": "the deep state's energy over that on the face, in eV", "methods_and_checks": ["Plane-wave PAW DFT in VASP 6.6.1, with its usual datasets at 450 eV. rev-vdW-DF2 made the structures, from the proposals of the learned potential PET-MAD. RPBE, BEEF-vdW and r²SCAN+rVV10 are single points on those, with all lengths scaled to each one's own lattice. The face is an ideal one, in a small cell with no other defect, and energies are electronic unless they say otherwise. The shallow zone is the first 2 to 3 Å under the face, and the deep one the next as many. The values are for one atom going under, while any others stay on the face. Our check against measurements, mostly quoted ones, had only lone atoms in pure metals, with no halogen and only two on a lattice site. It added the interstitials' zero-point energies. For the deepest H's energy against the enthalpy of solution in the bulk, in 14 cases (H), rev-vdW-DF2 was off by a mean 0.11 eV (24% of their mean size), and by 21% in the changes between them, which met our mark. The first figure is 42% in RPBE, 52% in BEEF-vdW and 23% in r²SCAN+rVV10. For the face's state against the deepest, beside the enthalpy of segregation, in 15 cases (C, S, Si and H), rev-vdW-DF2 was off by a mean 0.29 eV (23% of their mean size), and by 56% in the changes between them, which missed our mark. The first figure is 25% in RPBE, 25% in BEEF-vdW and 30% in r²SCAN+rVV10. Those on a lattice site were off by 0.70 eV (50%) and 0.75 eV (79%), against measurements that we had marked beforehand as weak. For the barriers against measured ones, most of which are of diffusion in the bulk and were set beside the inner hop's, in 15 cases (C, H, N and O), rev-vdW-DF2 was off by a mean 0.24 eV (18% of their mean size), and by 34% in the changes between them, which missed our mark. The first figure is 17% in RPBE, 19% in BEEF-vdW and 19% in r²SCAN+rVV10."], "members": [{"member": "1.4 on each nm²", "rev-vdW-DF2": 0.43, "RPBE": 0.52, "BEEF-vdW": 0.56, "r²SCAN+rVV10": 0.49}, {"member": "9.6 on each nm²", "note": "The top before the deep state has a minimum on its outer side that lies 0.12 eV under that side's state, so the barrier from there is that much higher. The top before the deep state has a minimum on its inner side that lies 0.13 eV under that side's state, so the barrier from there is that much higher.", "rev-vdW-DF2": 0.4, "RPBE": 0.46, "BEEF-vdW": 0.51, "r²SCAN+rVV10": 0.47}], "agreement": {"margin": 0.05, "all methods": {"on_each_member's_sign": {"agree": 2, "disagree": 0}, "on_each_pair's_order": {"agree": 0, "disagree": 0, "too_close_to_tell": 1}}, "RPBE against rev-vdW-DF2": {"on_each_member's_sign": {"agree": 2, "disagree": 0}, "on_each_pair's_order": {"agree": 0, "disagree": 0, "too_close_to_tell": 1}, "mean_difference": 0.075, "mean_absolute_difference_as_percent_of_the_mean_size": 18.1, "mean_absolute_difference_in_changes_between_members_as_percent_of_their_mean_size": null}, "BEEF-vdW against rev-vdW-DF2": {"on_each_member's_sign": {"agree": 2, "disagree": 0}, "on_each_pair's_order": {"agree": 0, "disagree": 0, "too_close_to_tell": 1}, "mean_difference": 0.12, "mean_absolute_difference_as_percent_of_the_mean_size": 28.9, "mean_absolute_difference_in_changes_between_members_as_percent_of_their_mean_size": null}, "r²SCAN+rVV10 against rev-vdW-DF2": {"on_each_member's_sign": {"agree": 2, "disagree": 0}, "on_each_pair's_order": {"agree": 0, "disagree": 0, "too_close_to_tell": 1}, "mean_difference": 0.065, "mean_absolute_difference_as_percent_of_the_mean_size": 15.7, "mean_absolute_difference_in_changes_between_members_as_percent_of_their_mean_size": null}}}, {"quantity": "the barrier from the face to the shallow state, in eV", "methods_and_checks": ["Plane-wave PAW DFT in VASP 6.6.1, with its usual datasets at 450 eV. rev-vdW-DF2 made the structures, from the proposals of the learned potential PET-MAD. RPBE, BEEF-vdW and r²SCAN+rVV10 are single points on those, with all lengths scaled to each one's own lattice. The face is an ideal one, in a small cell with no other defect, and energies are electronic unless they say otherwise. The shallow zone is the first 2 to 3 Å under the face, and the deep one the next as many. The values are for one atom going under, while any others stay on the face. Our check against measurements, mostly quoted ones, had only lone atoms in pure metals, with no halogen and only two on a lattice site. It added the interstitials' zero-point energies. For the deepest H's energy against the enthalpy of solution in the bulk, in 14 cases (H), rev-vdW-DF2 was off by a mean 0.11 eV (24% of their mean size), and by 21% in the changes between them, which met our mark. The first figure is 42% in RPBE, 52% in BEEF-vdW and 23% in r²SCAN+rVV10. For the face's state against the deepest, beside the enthalpy of segregation, in 15 cases (C, S, Si and H), rev-vdW-DF2 was off by a mean 0.29 eV (23% of their mean size), and by 56% in the changes between them, which missed our mark. The first figure is 25% in RPBE, 25% in BEEF-vdW and 30% in r²SCAN+rVV10. Those on a lattice site were off by 0.70 eV (50%) and 0.75 eV (79%), against measurements that we had marked beforehand as weak. For the barriers against measured ones, most of which are of diffusion in the bulk and were set beside the inner hop's, in 15 cases (C, H, N and O), rev-vdW-DF2 was off by a mean 0.24 eV (18% of their mean size), and by 34% in the changes between them, which missed our mark. The first figure is 17% in RPBE, 19% in BEEF-vdW and 19% in r²SCAN+rVV10."], "members": [{"member": "1.4 on each nm²", "rev-vdW-DF2": 0.83, "RPBE": 0.93, "BEEF-vdW": 0.97, "r²SCAN+rVV10": 0.93}, {"member": "9.6 on each nm²", "note": "The top before the deep state has a minimum on its outer side that lies 0.12 eV under that side's state, so the barrier from there is that much higher. The top before the deep state has a minimum on its inner side that lies 0.13 eV under that side's state, so the barrier from there is that much higher.", "rev-vdW-DF2": 0.68, "RPBE": 0.68, "BEEF-vdW": 0.74, "r²SCAN+rVV10": 0.71}], "agreement": {"margin": 0.05, "all methods": {"on_each_member's_sign": {"agree": 2, "disagree": 0}, "on_each_pair's_order": {"agree": 1, "disagree": 0}}, "RPBE against rev-vdW-DF2": {"on_each_member's_sign": {"agree": 2, "disagree": 0}, "on_each_pair's_order": {"agree": 1, "disagree": 0}, "mean_difference": 0.05, "mean_absolute_difference_as_percent_of_the_mean_size": 6.6, "mean_absolute_difference_in_changes_between_members_as_percent_of_their_mean_size": 66.7}, "BEEF-vdW against rev-vdW-DF2": {"on_each_member's_sign": {"agree": 2, "disagree": 0}, "on_each_pair's_order": {"agree": 1, "disagree": 0}, "mean_difference": 0.1, "mean_absolute_difference_as_percent_of_the_mean_size": 13.2, "mean_absolute_difference_in_changes_between_members_as_percent_of_their_mean_size": 53.3}, "r²SCAN+rVV10 against rev-vdW-DF2": {"on_each_member's_sign": {"agree": 2, "disagree": 0}, "on_each_pair's_order": {"agree": 1, "disagree": 0}, "mean_difference": 0.065, "mean_absolute_difference_as_percent_of_the_mean_size": 8.6, "mean_absolute_difference_in_changes_between_members_as_percent_of_their_mean_size": 46.7}}}]}